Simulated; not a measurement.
{"material": "amorphous Si₆₉Al₃₁ oxide", "nominal_atomic_percent": {"Al": 10.9, "O": 64.85, "Si": 24.25}, "how_its_cells_were_made": "The learned potential PET-MAD-S 1.6 cooled 6 melts of about 99 atoms (starting temperature 3900 to 4500 K) at 87 to 98 K/ps, with its pressure corrected to DFT's, to 45% of their starting temperature, and then to 300 K in a few ps. VASP, in r²SCAN+rVV10 without spin, then relaxed each glass's atoms and volume at 0 K. Springs kept the hot anions from pairing. So fast a quench leaves more disorder than a real glass has, and the composition may really crystallise or unmix.", "cell": "Number 6 of 6. One cell's values scatter about the glass's.", "atoms_in_the_cell": {"Al": 10, "O": 63, "Si": 24}, "structure": {"method": "A learned potential's quench, last relaxed in r²SCAN+rVV10 by our DFT code.", "cubic_cell_side_angstrom": 11.085, "positions_angstrom": {"Al": [[6.05, 7.86, 6.65], [3.95, 6.38, 4.63], [10.79, 5.19, 10.48], [10.58, 2.83, 3.32], [0.74, 4.93, 4.62], [5.34, 10.82, 6.25], [5.15, 2.16, 2.38], [5.51, 11.04, 0.66], [2.67, 9.3, 5.05], [5.94, 7.75, 3.41]], "O": [[9.9, 3.39, 1.82], [0.6, 5.68, 0.79], [9.86, 4.04, 7.22], [0.51, 5.21, 8.97], [7.03, 6.17, 1.03], [3.84, 3.28, 7.83], [0.63, 10.59, 1.41], [2.88, 7.68, 4.77], [0.79, 1.07, 10.54], [2.06, 7.5, 7.81], [10.42, 3.19, 10.29], [9.59, 1.08, 0.62], [1.19, 3.36, 3.65], [9.55, 6.63, 1.99], [6.26, 2.27, 3.68], [0.44, 6.15, 3.52], [2.92, 5.09, 4.0], [9.2, 5.89, 10.6], [1.36, 2.64, 8.53], [0.09, 9.81, 3.93], [5.54, 7.28, 5.06], [10.17, 3.97, 4.61], [0.79, 8.08, 1.91], [6.67, 9.56, 6.24], [8.9, 8.24, 5.81], [3.41, 1.22, 9.41], [8.38, 8.34, 0.53], [8.85, 10.7, 5.09], [0.94, 5.18, 6.31], [7.94, 3.04, 11.06], [5.55, 3.82, 5.79], [6.06, 1.24, 6.06], [4.81, 8.85, 2.65], [4.59, 0.33, 2.25], [10.04, 6.61, 7.46], [7.44, 8.4, 3.0], [10.29, 1.19, 3.61], [7.33, 7.08, 7.47], [4.7, 10.35, 10.44], [5.65, 4.0, 10.05], [4.26, 10.33, 4.81], [10.14, 10.16, 10.23], [0.13, 9.4, 8.05], [5.94, 3.92, 1.59], [5.21, 6.17, 2.95], [4.58, 7.87, 7.5], [3.76, 5.57, 6.45], [3.09, 3.7, 10.27], [4.42, 5.71, 0.48], [8.45, 5.59, 5.63], [7.99, 2.94, 5.59], [9.19, 10.16, 2.43], [3.59, 2.8, 2.66], [2.46, 9.92, 3.23], [6.95, 10.4, 1.2], [3.85, 5.86, 9.02], [2.51, 9.81, 9.09], [4.61, 10.68, 7.76], [5.7, 1.76, 0.62], [8.77, 10.15, 7.74], [2.04, 9.88, 6.48], [10.35, 0.99, 8.47], [3.15, 2.99, 5.35]], "Si": [[4.13, 10.17, 3.16], [2.8, 3.49, 3.82], [10.82, 0.09, 0.22], [7.96, 9.31, 1.78], [8.68, 6.86, 6.64], [10.96, 5.27, 7.52], [4.22, 4.85, 10.2], [0.16, 2.0, 9.37], [3.84, 10.75, 9.15], [6.46, 2.54, 5.24], [9.83, 10.76, 3.79], [9.06, 4.1, 5.8], [4.05, 3.89, 6.37], [1.71, 9.12, 7.86], [9.43, 2.67, 0.49], [0.09, 6.58, 2.04], [5.64, 5.56, 1.53], [8.55, 6.74, 0.71], [0.94, 9.52, 2.56], [2.92, 2.67, 9.01], [8.34, 9.69, 6.23], [3.49, 6.73, 7.72], [10.12, 10.43, 8.61], [6.37, 3.18, 0.16]]}}, "density": {"method": "The volume that VASP's r²SCAN+rVV10 gave after the learned potential's quench.", "known_error": "It was 4% from the measured density (root mean square) in 45 oxide glasses and dense films.", "g_per_cm3": 2.38}, "thermal_conductivity": {"method": "Calculated by the harmonic theory of Allen and Feldman, in r²SCAN+rVV10 without spin, by our plane-wave PAW DFT code. That relaxed the cell's atoms again at its volume, to 0.003 eV/Å, and found its force constants by perturbation theory, at 500 eV and Γ. They were interpolated to 4×4×4 wavevectors, with the long-ranged forces of the Born charges. A mode's diffusivity sums its couplings to the others by the heat flux, and we gave that sum's delta function a Gaussian's standard deviation of 1.5 meV, which is four spacings of the lower half of the modes. The modes have Bose–Einstein statistics, and the structure is frozen at every temperature. Anharmonicity, the long free paths of sound waves, any electrons' heat and a film's interfaces are left out.", "known_error": "It usually reads low, and it failed its check on films. For about 55 bulk oxide glasses at room temperature, it gave a median 0.8 of the measured value, and 0.65 to 1.1 for eight in ten. About a quarter of those were measured as diffusivities, which we multiplied by our own heat capacities. For 19 oxide and nitride films the median was 0.8 too, but that range was 0.5 to 1.6, and it predicted the changes between one laboratory's films no better than assuming none. In–Zn and In–Ga–Zn oxides read 0.45 to 0.75, and no oxide of Hf or Zr could be checked. Other temperatures are nearly unchecked, and the cold values can be much lower still, as Si₃N₄'s was at 100 K.", "at_300_k_w_per_m_k": 0.904, "along_x_y_and_z_at_300_k_w_per_m_k": [0.955, 0.927, 0.83], "by_temperature_w_per_m_k": {"100 K": 0.432, "150 K": 0.61, "200 K": 0.737, "250 K": 0.832, "300 K": 0.904, "400 K": 1.01, "500 K": 1.07, "600 K": 1.11}}, "dielectric_response": {"method": "Perturbation theory in r²SCAN+rVV10 by our DFT code, on a shifted 2×2×2 mesh, with the ions' part from the harmonic modes at Γ. One soft mode can dominate that part in a cell.", "known_error": "These weren't themselves checked against measurements. In 356 oxide cells both constants were a median 2% above those of a method in VASP, whose static constant erred by about 25% against measured oxides. That one was 1.6 to 1.8 times too high for five of nine films with much La or Zr, and only 0.4 to 0.6 of the four highest measured constants, those of Nb₂O₅, SrTa₂O₆, LaLuO₃ and a bismuth borate.", "electronic_dielectric_constant": 2.27, "static_dielectric_constant": 5.57, "mean_born_charges_e": {"Al": 2.68, "O": -1.64, "Si": 3.18}}, "run_times": ["r²SCAN+rVV10 relaxation, perturbation theory with a field and Allen–Feldman sums in our DFT code (97 atoms): 384 s on 16 vCPUs (AMD EPYC)."]}